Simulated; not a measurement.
{"material": "amorphous Be₀.₇Nb₀.₃O₁.₄₅ on Si", "family": "amorphous insulators on silicon, germanium and other cubic channels", "design": {"channel": "Si", "host": "Be", "guest": "Nb", "share": 0.3, "nitrogen": 0}, "what": "one periodic stack of amorphous Be₀.₇Nb₀.₃O₁.₄₅ and Si(001), with two interfaces", "formula": "Be37Nb16O93Si88", "method": "A stack is periodic, with two abrupt interfaces on Si(001), and has no native oxide, interlayer, hydrogen or fixed charge. The insulator has just enough extra anions to take the electrons of the faces' cut bonds. The insulator was melted and quenched between the faces by the learned potential PET-MAD, with every mass set to 25 u, under restraints that keep the channel whole, its back bonds free of anions, the anions apart and the film unpolarised. Then r²SCAN relaxed it for up to about eight steps at one k-point, with the channel's inner planes held, and lined up the two sides by the potentials at their atoms. The insulator's edges are medians over 6 cells of the glass alone, which PET-MAD quenched and r²SCAN relaxed. They are from PBE0 with 1/ε∞ of exact exchange, in one snapshot of PET-MAD's zero-point and 300 K vibrations. The channel's edges are HSE06's at r²SCAN's lattice, with the valence edge raised as spin–orbit coupling raises r²SCAN's. The code is our DFT code, but for the channel's lattice and spin–orbit shift and the glass's ε∞, which are VASP's.", "check_against_measurements": {"summary": "This method failed its check, against internal photoemission from one group on 12 channels and photoemission from seven groups on silicon. Between channels, a change in the insulator's conduction edge over the channel's valence edge was 0.68 eV off (root mean square), where 0.5 was allowed and predicting no change gives 0.70. A change of insulator was 0.69 eV off for electrons, against 0.64, and 0.87 for holes, against 0.92. Without silica, both were about twice as far off as predicting no change. Against internal photoemission, the conduction edges of insulators other than silica lay 0.5 eV too low on silicon, on average, and 0.5 eV too high on germanium. Barriers for holes were 0.7 eV too high on average, and Al₂O₃'s and HfO₂'s on silicon 0.9 to 2.3 eV too high. Nine of the alloy channels weren't compared, SiGe among them. The channel's gap, which the barrier for electrons subtracts, is unchecked, as are the density, the permittivity and the bonds.", "properties": {}}, "caveats": ["The potential feels no long-range field, and it sets where the ions near the interface end up, and so the interface's dipole. Melting eight pairs again in r²SCAN moved their mean barriers by up to 0.7 eV, and the standard errors leave that out.", "A stack has a gap if r²SCAN gives it over 0.3 eV at its one k-point. The others are averaged in, and the mean is unsound if they are the majority.", "By our own rule, a cell is partly crystallised if its cations' strongest Bragg peak is over half a perfect crystal's. Glassy ones have 0.15 to 0.4 of it, and some lie between.", "The hybrid's gaps of these glasses can miss those of real films by about 2 eV either way. Silica's is 9.9 eV against a measured 8.9 (Afanas'ev and Stesmans, 2000)."], "this_stack": {"electron_barrier_ev": null, "hole_barrier_ev": null, "r2scan_gap_at_one_k_point_ev": 0.175}, "mean_of_all_stacks": {"electron_barrier_ev": null, "hole_barrier_ev": null, "percent_with_a_gap": 20.0}, "partly_crystallised": false, "strongest_bragg_peak_of_the_cations": 0.151, "mean_atom_of_the_channel_faces": {"bonds_to_insulator_anions": 2.0, "bonds_to_insulator_cations": 0.0, "bonds_along_the_face": 0.0, "share_with_under_four_bonds": 0.0}, "largest_force_left_ev_angstrom": 0.344, "quench_ps": 14.4, "structure_from_learned_potential": {"lattice_angstrom": [[10.88, 0.0, 0.0], [0.0, 10.88, 0.0], [0.0, 0.0, 30.741]], "sites_fractional": [["Si", 0.9865, 0.9946, 0.4429], ["Si", 0.2835, 0.2627, 0.4446], ["Si", 0.9774, 0.4721, 0.4427], ["Si", 0.2651, 0.7602, 0.4433], ["Si", 0.4727, 0.9658, 0.4409], ["Si", 0.7684, 0.2688, 0.4394], ["Si", 0.4797, 0.4821, 0.4431], ["Si", 0.7806, 0.7832, 0.4452], ["Si", 0.1282, 0.3674, 0.4011], ["Si", 0.3768, 0.1187, 0.398], ["Si", 0.1257, 0.8764, 0.4002], ["Si", 0.3729, 0.6222, 0.398], ["Si", 0.6241, 0.3784, 0.3984], ["Si", 0.8746, 0.1248, 0.3964], ["Si", 0.6276, 0.8706, 0.3986], ["Si", 0.8774, 0.6279, 0.4017], ["Si", 0.0028, 0.2491, 0.3541], ["Si", 0.2469, 0.9998, 0.3541], ["Si", 0.002, 0.7498, 0.3554], ["Si", 0.2469, 0.4973, 0.3548], ["Si", 0.5013, 0.2489, 0.3545], ["Si", 0.7468, 1.0, 0.3537], ["Si", 0.5013, 0.7465, 0.3543], ["Si", 0.7508, 0.505, 0.3553], ["Si", 0.125, 0.125, 0.3097], ["Si", 0.375, 0.375, 0.3097], ["Si", 0.125, 0.625, 0.3097], ["Si", 0.375, 0.875, 0.3097], ["Si", 0.625, 0.125, 0.3097], ["Si", 0.875, 0.375, 0.3097], ["Si", 0.625, 0.625, 0.3097], ["Si", 0.875, 0.875, 0.3097], ["Si", 0.0, 0.0, 0.2654], ["Si", 0.25, 0.25, 0.2654], ["Si", 0.0, 0.5, 0.2654], ["Si", 0.25, 0.75, 0.2654], ["Si", 0.5, 0.0, 0.2654], ["Si", 0.75, 0.25, 0.2654], ["Si", 0.5, 0.5, 0.2654], ["Si", 0.75, 0.75, 0.2654], ["Si", 0.125, 0.375, 0.2212], ["Si", 0.375, 0.125, 0.2212], ["Si", 0.125, 0.875, 0.2212], ["Si", 0.375, 0.625, 0.2212], ["Si", 0.625, 0.375, 0.2212], ["Si", 0.875, 0.125, 0.2212], ["Si", 0.625, 0.875, 0.2212], ["Si", 0.875, 0.625, 0.2212], ["Si", 0.0, 0.25, 0.177], ["Si", 0.25, 0.0, 0.177], ["Si", 0.0, 0.75, 0.177], ["Si", 0.25, 0.5, 0.177], ["Si", 0.5, 0.25, 0.177], ["Si", 0.75, 0.0, 0.177], ["Si", 0.5, 0.75, 0.177], ["Si", 0.75, 0.5, 0.177], ["Si", 0.125, 0.125, 0.1327], ["Si", 0.375, 0.375, 0.1327], ["Si", 0.125, 0.625, 0.1327], ["Si", 0.375, 0.875, 0.1327], ["Si", 0.625, 0.125, 0.1327], ["Si", 0.875, 0.375, 0.1327], ["Si", 0.625, 0.625, 0.1327], ["Si", 0.875, 0.875, 0.1327], ["Si", 0.0029, 0.9965, 0.0869], ["Si", 0.2494, 0.2475, 0.0883], ["Si", 0.9984, 0.5045, 0.0871], ["Si", 0.2454, 0.7495, 0.0887], ["Si", 0.4986, 0.004, 0.0884], ["Si", 0.7485, 0.2482, 0.0879], ["Si", 0.5061, 0.4979, 0.0898], ["Si", 0.7491, 0.7475, 0.0877], ["Si", 0.1307, 0.38, 0.0453], ["Si", 0.3699, 0.1214, 0.0421], ["Si", 0.1212, 0.8654, 0.04], ["Si", 0.3777, 0.6233, 0.0497], ["Si", 0.6224, 0.3719, 0.043], ["Si", 0.8731, 0.1205, 0.0441], ["Si", 0.6236, 0.8769, 0.046], ["Si", 0.8677, 0.6226, 0.0399], ["Si", 0.9841, 0.2704, 0.0061], ["Si", 0.2706, 0.9683, 0.9979], ["Si", 0.9693, 0.7652, 0.9943], ["Si", 0.2818, 0.4839, 0.0032], ["Si", 0.4766, 0.2676, 0.9998], ["Si", 0.7654, 0.9758, 0.0001], ["Si", 0.479, 0.7652, 0.0059], ["Si", 0.7682, 0.4682, 0.9965], ["O", 0.9776, 0.4035, 0.6057], ["O", 0.2196, 0.5693, 0.7706], ["O", 0.3766, 0.8659, 0.986], ["O", 0.881, 0.3697, 0.9919], ["O", 0.7282, 0.2582, 0.9007], ["Nb", 0.8774, 0.4863, 0.6453], ["O", 0.6294, 0.4136, 0.7086], ["O", 0.5776, 0.9479, 0.6434], ["O", 0.8786, 0.5435, 0.8773], ["O", 0.8925, 0.4329, 0.7005], ["O", 0.7883, 0.0611, 0.6627], ["Be", 0.1029, 0.178, 0.5058], ["O", 0.5838, 0.0846, 0.795], ["Be", 0.8966, 0.1391, 0.7495], ["O", 0.6153, 0.8159, 0.8976], ["O", 0.6065, 0.7715, 0.5605], ["Be", 0.4281, 0.2395, 0.5965], ["O", 0.2595, 0.4623, 0.6313], ["O", 0.3367, 0.9051, 0.6826], ["Be", 0.5922, 0.8378, 0.8458], ["O", 0.4515, 0.3169, 0.7715], ["O", 0.0431, 0.9108, 0.6559], ["O", 0.7205, 0.9694, 0.535], ["Be", 0.5251, 0.7247, 0.9194], ["Be", 0.7268, 0.1473, 0.8692], ["O", 0.9983, 0.7094, 0.9453], ["Nb", 0.6506, 0.9858, 0.698], ["O", 0.2179, 0.7171, 0.6202], ["O", 0.2095, 0.0146, 0.9509], ["O", 0.5283, 0.1113, 0.7111], ["O", 0.5881, 0.5211, 0.5842], ["O", 0.0155, 0.0912, 0.8739], ["Nb", 0.1066, 0.7419, 0.6681], ["Be", 0.3459, 0.2207, 0.5338], ["O", 0.8707, 0.3711, 0.4547], ["Be", 0.835, 0.8811, 0.7434], ["Nb", 0.5402, 0.6889, 0.7596], ["Be", 0.159, 0.4556, 0.7506], ["O", 0.6221, 0.0651, 0.8862], ["O", 0.4138, 0.3532, 0.6874], ["O", 0.2402, 0.5639, 0.9627], ["Be", 0.6353, 0.1489, 0.9319], ["Be", 0.2433, 0.6772, 0.7358], ["O", 0.9082, 0.8214, 0.7796], ["O", 0.7224, 0.7448, 0.4911], ["O", 0.3423, 0.9001, 0.587], ["O", 0.4725, 0.9224, 0.845], ["O", 0.5284, 0.5477, 0.4872], ["Be", 0.9537, 0.1623, 0.8326], ["Be", 0.9779, 0.4005, 0.8054], ["O", 0.7773, 0.832, 0.7007], ["Nb", 0.7721, 0.4375, 0.7532], ["O", 0.23, 0.2328, 0.8887], ["O", 0.2487, 0.2064, 0.4938], ["Be", 0.4054, 0.2025, 0.6866], ["Be", 0.3728, 0.8952, 0.8138], ["O", 0.1795, 0.368, 0.7117], ["O", 0.2466, 0.1826, 0.7998], ["O", 0.5889, 0.4944, 0.876], ["Be", 0.4633, 0.5532, 0.8685], ["O", 0.8718, 0.8773, 0.9849], ["O", 0.9761, 0.647, 0.6534], ["O", 0.3835, 0.3709, 0.4575], ["O", 0.5386, 0.3135, 0.6178], ["O", 0.9068, 0.5049, 0.7806], ["Be", 0.3918, 0.8797, 0.7304], ["O", 0.0434, 0.0727, 0.4821], ["Nb", 0.2381, 0.6351, 0.8289], ["Nb", 0.986, 0.6736, 0.8841], ["O", 0.0392, 0.2187, 0.9595], ["Nb", 0.5721, 0.4692, 0.6484], ["Be", 0.0254, 0.7473, 0.7759], ["Be", 0.1592, 0.5814, 0.5083], ["Be", 0.6515, 0.9426, 0.9132], ["Be", 0.2964, 0.2039, 0.8464], ["O", 0.7053, 0.2079, 0.4818], ["O", 0.7268, 0.5992, 0.6564], ["O", 0.2088, 0.6909, 0.4847], ["Be", 0.7187, 0.0266, 0.7979], ["O", 0.5516, 0.7085, 0.8172], ["O", 0.9944, 0.1559, 0.6095], ["O", 0.0383, 0.5069, 0.4899], ["O", 0.8857, 0.888, 0.4562], ["O", 0.7911, 0.022, 0.7484], ["O", 0.1015, 0.3673, 0.784], ["Be", 0.3016, 0.5939, 0.646], ["O", 0.4685, 0.1569, 0.5522], ["O", 0.23, 0.6233, 0.6897], ["O", 0.7972, 0.1294, 0.8274], ["O", 0.3746, 0.3732, 0.987], ["O", 0.0082, 0.1465, 0.7067], ["O", 0.822, 0.2661, 0.7566], ["O", 0.1694, 0.619, 0.8871], ["Be", 0.5212, 0.0544, 0.8482], ["Be", 0.6943, 0.8332, 0.5288], ["Be", 0.8378, 0.8404, 0.823], ["O", 0.5371, 0.2099, 0.9576], ["O", 0.9208, 0.3104, 0.8377], ["O", 0.0607, 0.6759, 0.8209], ["Be", 0.3041, 0.7632, 0.5839], ["O", 0.7022, 0.0206, 0.9541], ["O", 0.3723, 0.8611, 0.4565], ["Nb", 0.4058, 0.9743, 0.6348], ["O", 0.3622, 0.969, 0.7704], ["Nb", 0.1222, 0.1333, 0.9166], ["O", 0.0097, 0.1364, 0.7842], ["O", 0.2812, 0.791, 0.8246], ["Be", 0.8002, 0.2707, 0.8091], ["O", 0.3814, 0.146, 0.6382], ["O", 0.4546, 0.5875, 0.6545], ["O", 0.9015, 0.8071, 0.8671], ["O", 0.1081, 0.7582, 0.7337], ["O", 0.7112, 0.8957, 0.8206], ["O", 0.1829, 0.492, 0.5461], ["O", 0.3697, 0.5004, 0.8346], ["O", 0.4072, 0.6509, 0.8986], ["O", 0.7009, 0.6303, 0.7401], ["O", 0.7108, 0.3909, 0.8115], ["Nb", 0.1452, 0.218, 0.7504], ["Nb", 0.6341, 0.1109, 0.5271], ["Be", 0.278, 0.3957, 0.6747], ["O", 0.3714, 0.7419, 0.7452], ["Be", 0.741, 0.6934, 0.6947], ["O", 0.5265, 0.0297, 0.4832], ["Be", 0.4927, 0.3948, 0.7286], ["O", 0.3179, 0.304, 0.5717], ["O", 0.734, 0.4838, 0.9448], ["O", 0.3747, 0.6646, 0.559], ["O", 0.713, 0.196, 0.5714], ["O", 0.476, 0.5269, 0.7569], ["Be", 0.2542, 0.4248, 0.5832], ["Be", 0.2821, 0.6159, 0.9209], ["Nb", 0.9572, 0.0627, 0.6559], ["Be", 0.0775, 0.4142, 0.528], ["Nb", 0.4285, 0.1374, 0.7756], ["Be", 0.6721, 0.2877, 0.6034], ["O", 0.5555, 0.8615, 0.7294], ["O", 0.0461, 0.2784, 0.5356], ["O", 0.2978, 0.1625, 0.7224], ["O", 0.7458, 0.3833, 0.6287], ["Be", 0.998, 0.2776, 0.5828], ["O", 0.545, 0.6957, 0.967], ["Nb", 0.5324, 0.6292, 0.544], ["Be", 0.4279, 0.4419, 0.7937], ["Nb", 0.7376, 0.4294, 0.8857], ["O", 0.4261, 0.1609, 0.8414]]}, "structure_after_r2scan": {"lattice_angstrom": [[10.88, 0.0, 0.0], [0.0, 10.88, 0.0], [0.0, 0.0, 30.741]], "sites_fractional": [["Si", 0.9833, 0.9928, 0.4425], ["Si", 0.2845, 0.268, 0.443], ["Si", 0.9765, 0.4726, 0.4399], ["Si", 0.2642, 0.7657, 0.4414], ["Si", 0.4719, 0.9702, 0.4411], ["Si", 0.764, 0.2754, 0.4386], ["Si", 0.4752, 0.4895, 0.4405], ["Si", 0.7773, 0.7824, 0.4447], ["Si", 0.1271, 0.3676, 0.3999], ["Si", 0.3769, 0.1214, 0.3977], ["Si", 0.1244, 0.8805, 0.3996], ["Si", 0.3685, 0.6261, 0.3962], ["Si", 0.6216, 0.3835, 0.3977], ["Si", 0.8693, 0.1252, 0.398], ["Si", 0.6262, 0.8733, 0.3991], ["Si", 0.8756, 0.6292, 0.4012], ["Si", 1.0, 0.2465, 0.3542], ["Si", 0.2477, 0.0012, 0.3536], ["Si", 0.0022, 0.7512, 0.3551], ["Si", 0.2462, 0.4973, 0.3537], ["Si", 0.5019, 0.2501, 0.354], ["Si", 0.7464, 0.0, 0.3537], ["Si", 0.5017, 0.748, 0.3539], ["Si", 0.7511, 0.5056, 0.3544], ["Si", 0.125, 0.125, 0.3097], ["Si", 0.375, 0.375, 0.3097], ["Si", 0.125, 0.625, 0.3097], ["Si", 0.375, 0.875, 0.3097], ["Si", 0.625, 0.125, 0.3097], ["Si", 0.875, 0.375, 0.3097], ["Si", 0.625, 0.625, 0.3097], ["Si", 0.875, 0.875, 0.3097], ["Si", 0.0, 0.0, 0.2654], ["Si", 0.25, 0.25, 0.2654], ["Si", 0.0, 0.5, 0.2654], ["Si", 0.25, 0.75, 0.2654], ["Si", 0.5, 0.0, 0.2654], ["Si", 0.75, 0.25, 0.2654], ["Si", 0.5, 0.5, 0.2654], ["Si", 0.75, 0.75, 0.2654], ["Si", 0.125, 0.375, 0.2212], ["Si", 0.375, 0.125, 0.2212], ["Si", 0.125, 0.875, 0.2212], ["Si", 0.375, 0.625, 0.2212], ["Si", 0.625, 0.375, 0.2212], ["Si", 0.875, 0.125, 0.2212], ["Si", 0.625, 0.875, 0.2212], ["Si", 0.875, 0.625, 0.2212], ["Si", 0.0, 0.25, 0.177], ["Si", 0.25, 0.0, 0.177], ["Si", 0.0, 0.75, 0.177], ["Si", 0.25, 0.5, 0.177], ["Si", 0.5, 0.25, 0.177], ["Si", 0.75, 0.0, 0.177], ["Si", 0.5, 0.75, 0.177], ["Si", 0.75, 0.5, 0.177], ["Si", 0.125, 0.125, 0.1327], ["Si", 0.375, 0.375, 0.1327], ["Si", 0.125, 0.625, 0.1327], ["Si", 0.375, 0.875, 0.1327], ["Si", 0.625, 0.125, 0.1327], ["Si", 0.875, 0.375, 0.1327], ["Si", 0.625, 0.625, 0.1327], ["Si", 0.875, 0.875, 0.1327], ["Si", 0.0026, 0.9977, 0.0874], ["Si", 0.25, 0.2479, 0.0881], ["Si", 0.0005, 0.503, 0.0872], ["Si", 0.2472, 0.7485, 0.0889], ["Si", 0.499, 0.0035, 0.0885], ["Si", 0.751, 0.2476, 0.0881], ["Si", 0.5058, 0.4987, 0.09], ["Si", 0.7497, 0.7479, 0.0878], ["Si", 0.1334, 0.3816, 0.0443], ["Si", 0.3719, 0.1222, 0.042], ["Si", 0.1238, 0.869, 0.0415], ["Si", 0.38, 0.6248, 0.0489], ["Si", 0.6235, 0.3713, 0.0441], ["Si", 0.8761, 0.122, 0.0433], ["Si", 0.6255, 0.8784, 0.0459], ["Si", 0.8722, 0.6247, 0.0405], ["Si", 0.9863, 0.2729, 0.0055], ["Si", 0.2714, 0.9699, 0.9986], ["Si", 0.9757, 0.7706, 0.9965], ["Si", 0.288, 0.4833, 0.0027], ["Si", 0.4814, 0.2663, 0.0002], ["Si", 0.7686, 0.9764, 0.0005], ["Si", 0.4808, 0.7688, 0.0056], ["Si", 0.771, 0.4687, 0.9999], ["O", 0.9973, 0.3939, 0.6051], ["O", 0.2272, 0.567, 0.7715], ["O", 0.3772, 0.8682, 0.9856], ["O", 0.8821, 0.3707, 0.9902], ["O", 0.741, 0.2568, 0.9049], ["Nb", 0.8906, 0.4856, 0.6377], ["O", 0.622, 0.4262, 0.6968], ["O", 0.5839, 0.9607, 0.6416], ["O", 0.9047, 0.5491, 0.8884], ["O", 0.8832, 0.4134, 0.69], ["O", 0.8026, 0.0638, 0.6614], ["Be", 0.1054, 0.1777, 0.5027], ["O", 0.5959, 0.0966, 0.7973], ["Be", 0.904, 0.1422, 0.749], ["O", 0.623, 0.82, 0.8958], ["O", 0.5835, 0.8228, 0.5529], ["Be", 0.428, 0.2613, 0.5941], ["O", 0.2505, 0.482, 0.6274], ["O", 0.349, 0.9246, 0.6808], ["Be", 0.6026, 0.8416, 0.8439], ["O", 0.4551, 0.3201, 0.7634], ["O", 0.0484, 0.9058, 0.6583], ["O", 0.7375, 0.9891, 0.5261], ["Be", 0.5378, 0.7258, 0.9182], ["Be", 0.7362, 0.1537, 0.8703], ["O", 0.0197, 0.723, 0.9474], ["Nb", 0.6625, 0.9878, 0.6959], ["O", 0.2314, 0.7322, 0.6227], ["O", 0.2086, 0.0146, 0.951], ["O", 0.5535, 0.1055, 0.7165], ["O", 0.6026, 0.5704, 0.576], ["O", 0.0177, 0.0869, 0.874], ["Nb", 0.1138, 0.7407, 0.669], ["Be", 0.3431, 0.2293, 0.5326], ["O", 0.8707, 0.373, 0.4537], ["Be", 0.845, 0.8841, 0.7438], ["Nb", 0.5442, 0.6941, 0.7559], ["Be", 0.1406, 0.4635, 0.7567], ["O", 0.6294, 0.0705, 0.8853], ["O", 0.3819, 0.3771, 0.686], ["O", 0.2558, 0.5593, 0.9598], ["Be", 0.6438, 0.152, 0.9331], ["Be", 0.2539, 0.6693, 0.735], ["O", 0.9191, 0.8205, 0.7793], ["O", 0.7121, 0.7506, 0.4916], ["O", 0.3408, 0.9204, 0.5877], ["O", 0.4843, 0.9268, 0.8413], ["O", 0.5203, 0.5662, 0.4832], ["Be", 0.9549, 0.13, 0.8309], ["Be", 0.9513, 0.4244, 0.8031], ["O", 0.7886, 0.8369, 0.7006], ["Nb", 0.7631, 0.437, 0.742], ["O", 0.2333, 0.2305, 0.8874], ["O", 0.2497, 0.2093, 0.4921], ["Be", 0.3535, 0.2411, 0.6804], ["Be", 0.383, 0.9017, 0.8105], ["O", 0.1583, 0.3841, 0.7155], ["O", 0.255, 0.2065, 0.7973], ["O", 0.6245, 0.4917, 0.8686], ["Be", 0.4925, 0.5492, 0.8639], ["O", 0.8738, 0.8774, 0.9847], ["O", 0.9889, 0.6425, 0.6517], ["O", 0.3825, 0.3769, 0.457], ["O", 0.5376, 0.3506, 0.6117], ["O", 0.8942, 0.5175, 0.7703], ["Be", 0.3996, 0.8867, 0.7278], ["O", 0.0433, 0.0694, 0.4819], ["Nb", 0.2572, 0.6369, 0.8289], ["Nb", 0.0073, 0.6819, 0.8872], ["O", 0.0424, 0.2261, 0.9576], ["Nb", 0.5886, 0.5096, 0.6363], ["Be", 0.0335, 0.7401, 0.7769], ["Be", 0.1542, 0.5877, 0.5051], ["Be", 0.6568, 0.9473, 0.9125], ["Be", 0.301, 0.2105, 0.8449], ["O", 0.6967, 0.2311, 0.4835], ["O", 0.7407, 0.6139, 0.6515], ["O", 0.2051, 0.6975, 0.4827], ["Be", 0.7275, 0.032, 0.7975], ["O", 0.564, 0.7121, 0.8136], ["O", 0.0184, 0.15, 0.609], ["O", 0.0367, 0.5096, 0.4872], ["O", 0.887, 0.8818, 0.4567], ["O", 0.8017, 0.0248, 0.7492], ["O", 0.0806, 0.376, 0.7897], ["Be", 0.308, 0.6073, 0.6411], ["O", 0.4661, 0.1708, 0.5519], ["O", 0.2418, 0.6088, 0.6893], ["O", 0.8073, 0.1397, 0.8277], ["O", 0.3791, 0.3711, 0.9873], ["O", 0.0139, 0.1468, 0.7071], ["O", 0.8373, 0.2696, 0.7552], ["O", 0.1925, 0.6311, 0.8871], ["Be", 0.5313, 0.0599, 0.8462], ["Be", 0.6905, 0.8594, 0.5237], ["Be", 0.8486, 0.8385, 0.8228], ["O", 0.541, 0.2111, 0.9571], ["O", 0.8678, 0.3633, 0.8387], ["O", 0.0751, 0.6717, 0.8215], ["Be", 0.3093, 0.7822, 0.5837], ["O", 0.707, 0.0217, 0.9538], ["O", 0.3743, 0.8624, 0.4568], ["Nb", 0.4136, 0.9972, 0.633], ["O", 0.3712, 0.9798, 0.7678], ["Nb", 0.1255, 0.1341, 0.9168], ["O", 0.0147, 0.1345, 0.7853], ["O", 0.2953, 0.7938, 0.8223], ["Be", 0.7858, 0.2805, 0.8038], ["O", 0.3843, 0.1698, 0.6372], ["O", 0.4585, 0.6087, 0.6472], ["O", 0.913, 0.8044, 0.8664], ["O", 0.1154, 0.7477, 0.7333], ["O", 0.7245, 0.9012, 0.8201], ["O", 0.1786, 0.5006, 0.5435], ["O", 0.3933, 0.5022, 0.8307], ["O", 0.4315, 0.6424, 0.8954], ["O", 0.6996, 0.6347, 0.7335], ["O", 0.677, 0.3811, 0.789], ["Nb", 0.1424, 0.231, 0.7508], ["Nb", 0.6335, 0.1215, 0.5254], ["Be", 0.2559, 0.4483, 0.6773], ["O", 0.3733, 0.7492, 0.7424], ["Be", 0.7514, 0.7011, 0.6917], ["O", 0.5232, 0.0362, 0.484], ["Be", 0.485, 0.4091, 0.7184], ["O", 0.3119, 0.3152, 0.57], ["O", 0.7296, 0.4893, 0.9484], ["O", 0.3752, 0.6873, 0.5557], ["O", 0.7014, 0.1915, 0.5756], ["O", 0.4766, 0.5343, 0.7506], ["Be", 0.249, 0.437, 0.5808], ["Be", 0.3062, 0.6133, 0.9198], ["Nb", 0.9704, 0.0627, 0.6557], ["Be", 0.0791, 0.4166, 0.5244], ["Nb", 0.4412, 0.1471, 0.7733], ["Be", 0.668, 0.3059, 0.5979], ["O", 0.5607, 0.8616, 0.7264], ["O", 0.0506, 0.2795, 0.5327], ["O", 0.2838, 0.1733, 0.7185], ["O", 0.7537, 0.4112, 0.6117], ["Be", 0.0178, 0.2703, 0.5809], ["O", 0.5477, 0.7028, 0.966], ["Nb", 0.5317, 0.6704, 0.5349], ["Be", 0.4435, 0.4445, 0.788], ["Nb", 0.7643, 0.4297, 0.8914], ["O", 0.4287, 0.1612, 0.8388]]}, "definitions": "The barrier for holes is the channel's valence edge less the insulator's, and that for electrons is the insulator's conduction edge less the channel's. By our own rule, the glass's valence edge passes over one filled level for every 20 anions, which in oxides usually puts it 0.2 to 0.7 eV under the highest, and with nitrogen can put it further. Its conduction edge passes over up to as many empty levels that are spread over fewer than ten atoms.", "notes_on_the_results": {"why_null": "Most of this design's stacks have no gap, so charge can cross their interfaces and pin the line-up. The mean barriers are left null, as are those of each stack with no gap."}, "run_times": ["r²SCAN and HSE06 on the channel's crystal in our DFT code (8 atoms): 26 s on 16 vCPUs (Intel Xeon).", "melt, quench and vibrations of the glass with PET-MAD, 6 runs (130 atoms): 1,190 to 4,133 s each on 4 vCPUs (AMD EPYC, Intel Xeon).", "r²SCAN relaxation of the glass in our DFT code, 6 runs (130 atoms): 104 to 1,177 s each on 16 vCPUs (AMD EPYC, Intel Xeon).", "levels of the glass in our DFT code, once with HSE06 and twice with dielectric-dependent PBE0, 6 runs (130 atoms): 264 to 456 s each on 16 vCPUs (AMD EPYC, Intel Xeon).", "melt and quench of the insulator on the channel with PET-MAD, 10 runs (234 atoms): 614 to 2,981 s each on 16 vCPUs (AMD EPYC, Intel Xeon).", "r²SCAN relaxation of the stack in our DFT code, 10 runs (234 atoms): 98 to 318 s each on 16 vCPUs (AMD EPYC, Intel Xeon)."]}